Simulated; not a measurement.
{"formula": "Li6Gd2UN6", "space_group": "P-31m", "property": "Mössbauer parameters", "of": {"nucleus": "155Gd"}, "method": {"name": "r²SCAN", "program": "dft", "known_error": "In our tests its isomer shifts missed 17 measured ones by 0.02 mm/s on average, of a range of 0.7."}, "notes": ["The parameters are for atoms at rest. Velocities are for the γ ray of 86.5 keV. The coupling is eQVzz, for the ground level's tabulated quadrupole moment Q of +1270 mb (Stone, IAEA, INDC(NDS)-0833, 2021).", "The isomer shift is against a source in SmPd₃, from the density at the nucleus by a straight line that is fitted to the measured shifts of 17 sites. Thirteen of those sites are in closely related silicides, and none is in an oxide. In our tests on three metals, Vzz was 0.4 to 1.6 times the measured one.", "Spin–orbit coupling is left out, which can move the gradients at and beside Gd and U. In our tests it moved some heavy elements' by next to nothing, and Bi's in Bi₂Se₃ by over half.", "The gradients are those of the magnetic state, whose order, uneven filling of the orbitals or slight distortion can give a site a gradient or an asymmetry that the structure's symmetry forbids.", "The remaining notes are on the crystal's structure and ground state.", "In our tests against measurement, r²SCAN bound U₂N₃ too strongly, by 0.12 to 0.15 eV per atom, though it had UN's formation energy right.", "The gap in r²SCAN is typically 20 to 30% too narrow, by our tests.", "With spin–orbit coupling a gap in r²SCAN is usually too narrow, so it needn't be nearer the real one than the gap without.", "r²SCAN can choose the wrong magnetic order, or give one to a crystal that really has none."], "caution": "The crystal's structure or ground state is in some doubt; see the notes after the results.", "structure": {"cell": {"a": 6.059, "c": 5.453}, "sites": [["Li", "6k", 0.3248, 0, 0.3949], ["Gd", "2c", "1/3", "2/3", 0], ["U", "1a", 0, 0, 0], ["N", "6k", 0.3065, 0, 0.7737]], "relaxed_in": "r²SCAN", "starting_structure": "a calculated one, made by putting other elements into a structure from the Materials Project or the Crystallography Open Database and relaxing it with the learned potential PET-OMat"}, "values": {"sites": {"Gd": {"isomer_shift_mm_per_s": 0.45, "quadrupole_coupling_mm_per_s": 5.79, "Vzz_1e21_V_per_m2": 13.2, "asymmetry": 0, "Vzz_axis": "along c"}}}, "ground_state": {"method": "r²SCAN", "program": "dft", "energy_above_hull_meV_per_atom": 0, "magnetic_order": "antiferromagnetic", "kind_of_order_is_decided_in_this_method": false}, "notes_on_the_results": {"notes": ["No hyperfine field is given, since in our tests at Eu and Gd its contact part was 3 to 8 times the whole measured field.", "The remaining notes are on the crystal's structure and ground state.", "The magnetic order is undecided, since the lowest states are too close to rank with confidence.", "The gap depends on the order: in r²SCAN and on the same k-points, another state, with a net moment of 14.0 μB per formula unit, has a gap that is 0.13 eV narrower."]}, "run_times": {"this_property": ["r²SCAN single point with electric field gradients (30 atoms, 144 k-points, spin-polarised): 36 s on 16 vCPUs (Intel Xeon)."]}}